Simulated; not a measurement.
{"formula": "HfZr2PtAu2Al3", "space_group": "Amm2", "property": "relaxed structure and formation energy", "method": {"name": "r²SCAN", "program": "our DFT code", "known_error": "On alloys and other crystals with few anions or none in our tests, it missed measured formation enthalpies by 0.05 eV per atom and volumes by 1.5% on average. Its competing phases and elements may have used any of our builds. Put on one zero, their energies agreed within 0.13 meV per atom in nine of ten, but about one magnetic run in fifty ended in another state."}, "notes": ["A learned potential took the relaxation's first steps, and DFT finished it. No distortion of lower symmetry was looked for, except any that an order of spins or orbitals brings, so the crystal may be unstable against one.", "The values with spin–orbit coupling rest on a further run, with no atom moved. All the others leave it out. In our tests on six compounds, our DFT code and VASP differed by 0.01 eV per atom on average in the coupling's effect on the formation energy.", "The hull is built from a list of measured and predicted phases of these elements, in the same method. Most of those were relaxed by a learned potential and then loosely by DFT, which in a few left the potential's cell as it was.", "In our tests the cohesive energies of 22 transition metals missed by 0.4 eV per atom on average, and a compound carries its elements' errors in proportion.", "The states at the Fermi level are averaged over about 0.1 eV.", "A label such as Al1 counts that element's sites, in the structure's order.", "Our list of phases has no other structure of this formula, so none was compared."], "values": {"formation_energy_eV_per_atom": -0.873, "energy_above_hull_meV_per_atom": 0, "cohesive_energy_eV_per_atom": 5.43, "band_gap_eV": 0.0, "states_at_fermi_level_per_eV_per_atom": 0.31, "unenhanced_sommerfeld_coefficient_mJ_per_K2_per_mol_of_atoms": 0.73, "density_g_per_cm3": 10.51, "volume_Å3_per_atom": 18.11, "magnetic_order": "none", "formation_energy_with_spin_orbit_eV_per_atom": -0.907, "band_gap_with_spin_orbit_eV": 0.0, "states_at_fermi_level_with_spin_orbit_per_eV_per_atom": 0.31, "dimensions_of_bonding": 3, "is_polar": true, "nearest_neighbours_Å": {"Au–Al": 2.61, "Pt–Al": 2.62, "Hf–Pt": 2.76, "Zr–Pt": 2.81}, "neighbours": {"Hf": "1 Pt at 2.76 Å, 4 Au at 2.88 Å, 6 Al (2 at 3.13 and 4 at 3.19 Å) and 4 Zr (2 at 3.52 and 2 at 3.55 Å)", "Zr": "1 Pt at 2.81 Å, 4 Au (2 at 2.90 and 2 at 2.91 Å), 6 Al (2 at 3.10 and 4 at 3.18 Å), 2 Hf at 3.52 and 3.55 Å and 2 Zr at 3.55 Å", "Pt": "6 Al (4 at 2.62 and 2 at 2.65 Å), 1 Hf at 2.76 Å and 2 Zr at 2.81 Å", "Au": "3 Al (2 at 2.61 and 1 at 2.62 Å), 2 Hf at 2.88 Å and 4 Zr (2 at 2.90 and 2 at 2.91 Å)", "Al1": "2 Au at 2.61 Å, 2 Pt at 2.65 Å, 2 Al at 2.85 Å, 2 Hf at 3.13 Å and 4 Zr at 3.18 Å", "Al2": "2 Au at 2.61 and 2.62 Å, 2 Pt at 2.62 Å, 2 Al at 2.85 and 2.86 Å, 4 Zr (2 at 3.10 and 2 at 3.18 Å) and 2 Hf at 3.19 Å"}, "shortest_distances_of_other_pairs_Å": {"Au–Au": 3.84}, "lowest_mixture_of_other_formulas": [{"formula": "Zr3PtAu2Al3", "space_group": "P-62m", "share_of_atoms": 0.667, "formation_energy_eV_per_atom": -0.891, "structure_is_from": "OQMD"}, {"formula": "HfAuAl", "space_group": "P-62m", "share_of_atoms": 0.222, "formation_energy_eV_per_atom": -0.626, "structure_is_from": "our own calculations"}, {"formula": "HfPtAl", "space_group": "P-62c", "share_of_atoms": 0.111, "formation_energy_eV_per_atom": -1.118, "structure_is_from": "the Materials Project"}], "energy_above_that_mixture_meV_per_atom": -16}, "structure": {"cell": {"a": 4.108, "b": 11.677, "c": 6.794}, "sites": [["Hf", "2a", 0, 0, 0], ["Zr", "4d", 0, 0.2065, 0.3829], ["Pt", "2a", 0, 0, 0.5942], ["Au", "4e", 0.5, 0.1646, 0.0878], ["Al", "2b", 0.5, 0, 0.3469], ["Al", "4e", 0.5, 0.1225, 0.7099]], "relaxed_in": "r²SCAN", "before_relaxation": {"source": "a calculated one from the Open Quantum Materials Database", "space_group": "Amm2", "cell": {"a": 4.115, "b": 11.736, "c": 6.848}, "sites": [["Hf", "2a", 0, 0, 0], ["Zr", "4d", 0, 0.2056, 0.386], ["Pt", "2a", 0, 0, 0.5971], ["Au", "4e", 0.5, 0.164, 0.0897], ["Al", "2b", 0.5, 0, 0.3488], ["Al", "4e", 0.5, 0.1233, 0.7126]]}}, "notes_on_the_results": {"notes": ["The formation energy is relative to hcp Hf, ω-Zr (lower in r²SCAN than its usual form), fcc Pt, fcc Au and fcc Al.", "No lower state came from starting with parallel or opposed spins."]}, "run_times": {"relaxation_and_ground_state": ["The learned potential PET-MAD, first guess at the structure, which DFT may not use (9 atoms): 9 s on 4 vCPUs (Intel Xeon).", "Our DFT code, r²SCAN single point, 7 runs (9 atoms): from 11 s (60 k-points, spin-polarised) to 28 s (540 k-points) on 4 vCPUs (AMD EPYC), summing to 2.4 min.", "Our DFT code, r²SCAN single point, 5 runs (spin-polarised, light settings): from 13 s (9 atoms, 224 k-points) to 24 s (18 atoms, 128 k-points) on 16 vCPUs (AMD EPYC), summing to 98 s.", "Our DFT code, r²SCAN relaxation (9 atoms, 224 k-points, 5 steps): 12 s on 16 vCPUs (AMD EPYC).", "Our DFT code, r²SCAN single point with band energies (9 atoms, 288 k-points, bands at 246 k-points): 12 s on 16 vCPUs (AMD EPYC).", "Our DFT code, r²SCAN single point with density of states (9 atoms, 147 k-points, 1,176-point k-mesh for the density of states): 13 s on 16 vCPUs (AMD EPYC).", "Our DFT code, r²SCAN+SOC single point with density of states (9 atoms, 147 k-points, 1,176-point k-mesh for the density of states): 41 s on 16 vCPUs (AMD EPYC).", "Together these used 57 vCPU-minutes."]}}